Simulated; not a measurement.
{"formula": "HfPt9Al2", "space_group": "P4/mmm", "property": "relaxed structure and formation energy", "method": {"name": "r²SCAN", "program": "our DFT code", "known_error": "On alloys and other crystals with few anions or none in our tests, it missed measured formation enthalpies by 0.05 eV per atom and volumes by 1.5% on average. Its competing phases and elements may have used any of our builds. Put on one zero, their energies agreed within 0.13 meV per atom in nine of ten, but about one magnetic run in fifty ended in another state."}, "notes": ["A learned potential took the relaxation's first steps, and DFT finished it. No distortion of lower symmetry was looked for, except any that an order of spins or orbitals brings, so the crystal may be unstable against one.", "The values with spin–orbit coupling rest on a further run, with no atom moved. All the others leave it out. In our tests on six compounds, our DFT code and VASP differed by 0.01 eV per atom on average in the coupling's effect on the formation energy.", "The hull is built from a list of measured and predicted phases of these elements, in the same method. Most of those were relaxed by a learned potential and then loosely by DFT, which in a few left the potential's cell as it was.", "In our tests the cohesive energies of 22 transition metals missed by 0.4 eV per atom on average, and a compound carries its elements' errors in proportion.", "The states at the Fermi level are averaged over about 0.1 eV.", "A label such as Pt1 counts that element's sites, in the structure's order.", "The formation energy is relative to hcp Hf, fcc Pt and fcc Al.", "Our list of phases has no other structure of this formula, so none was compared."], "values": {"formation_energy_eV_per_atom": -0.875, "energy_above_hull_meV_per_atom": 3, "cohesive_energy_eV_per_atom": 6.26, "band_gap_eV": 0.0, "states_at_fermi_level_per_eV_per_atom": 0.53, "unenhanced_sommerfeld_coefficient_mJ_per_K2_per_mol_of_atoms": 1.26, "density_g_per_cm3": 18.13, "volume_Å3_per_atom": 15.18, "magnetic_order": "none", "formation_energy_with_spin_orbit_eV_per_atom": -0.848, "band_gap_with_spin_orbit_eV": 0.0, "states_at_fermi_level_with_spin_orbit_per_eV_per_atom": 0.5, "dimensions_of_bonding": 3, "is_polar": false, "nearest_neighbours_Å": {"Pt–Al": 2.72, "Pt–Pt": 2.75, "Hf–Pt": 2.78}, "neighbours": {"Hf": "12 Pt (4 at 2.78 and 8 at 2.82 Å) [cuboctahedron]", "Pt1": "4 Hf at 2.78 Å and 8 Pt at 2.82 Å [cuboctahedron]", "Pt2": "4 Al at 2.72 Å and 8 Pt (4 at 2.75 and 4 at 2.78 Å) [cuboctahedron]", "Pt3": "8 Pt (4 at 2.75 and 4 at 2.76 Å) and 4 Al at 2.78 Å [cuboctahedron]", "Pt4": "8 Pt (2 at 2.76, 4 at 2.78 and 2 at 2.82 Å), 2 Al at 2.79 Å and 2 Hf at 2.82 Å [cuboctahedron]", "Al": "12 Pt (4 at 2.72, 4 at 2.78 and 4 at 2.79 Å) [cuboctahedron]"}, "shortest_distances_of_other_pairs_Å": {"Al–Al": 3.77, "Hf–Hf": 3.94, "Hf–Al": 3.99}, "lowest_mixture_of_other_formulas": [{"formula": "HfPt6Al", "space_group": "P4/mmm", "share_of_atoms": 0.667, "formation_energy_eV_per_atom": -0.949, "structure_is_from": "Alexandria"}, {"formula": "Pt3Al", "space_group": "P4/mbm", "share_of_atoms": 0.333, "formation_energy_eV_per_atom": -0.736, "structure_is_from": "the Materials Project"}], "energy_above_that_mixture_meV_per_atom": 3}, "structure": {"cell": {"a": 3.938, "c": 11.747}, "sites": [["Hf", "1a", 0, 0, 0], ["Pt", "1c", 0.5, 0.5, 0], ["Pt", "2e", 0, 0.5, 0.5], ["Pt", "2h", 0.5, 0.5, 0.3362], ["Pt", "4i", 0, 0.5, 0.1718], ["Al", "2g", 0, 0, 0.3397]], "relaxed_in": "r²SCAN", "before_relaxation": {"source": "a calculated one from the Alexandria database", "space_group": "P4/mmm", "cell": {"a": 3.967, "c": 11.826}, "sites": [["Hf", "1a", 0, 0, 0], ["Pt", "1c", 0.5, 0.5, 0], ["Pt", "2e", 0, 0.5, 0.5], ["Pt", "2h", 0.5, 0.5, 0.3361], ["Pt", "4i", 0, 0.5, 0.1714], ["Al", "2g", 0, 0, 0.3392]]}}, "notes_on_the_results": {"notes": ["The relaxed crystal is itself among the listed phases, one from Alexandria.", "No lower state came from starting with parallel spins."]}, "run_times": {"relaxation_and_ground_state": ["The learned potential PET-MAD, first guess at the structure, which DFT may not use (12 atoms): 25 s on 4 vCPUs (Intel Xeon).", "Our DFT code, r²SCAN single point, 5 runs (12 atoms): from 11 s (50 k-points, spin-polarised) to 19 s (486 k-points) on 4 vCPUs (AMD EPYC), summing to 75 s.", "Our DFT code, r²SCAN relaxation (12 atoms, 196 k-points, 5 steps): 10 s on 16 vCPUs (AMD EPYC).", "Our DFT code, r²SCAN single point with band energies (12 atoms, 256 k-points, bands at 126 k-points): 14 s on 16 vCPUs (AMD EPYC).", "Our DFT code, r²SCAN single point with density of states (12 atoms, 128 k-points, 1,024-point k-mesh for the density of states): 12 s on 16 vCPUs (AMD EPYC).", "Our DFT code, r²SCAN+SOC single point with density of states (12 atoms, 128 k-points, 1,024-point k-mesh for the density of states): 28 s on 16 vCPUs (AMD EPYC).", "Together these used 24 vCPU-minutes."]}}